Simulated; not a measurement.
{"step": "CH3NHCH2* → CH3NHCH* + H*", "face": "Ru(10-11)", "about": "Part of a network of reactions for the thermal atomic layer deposition of Ru on itself. The slab was cut from the crystal at rev-vdW-DF2's lattice (a = 2.711, c = 4.276 Å), and is 6.5 Å thick, with its lowest 50% of atoms held. In rev-vdW-DF2 its surface energy is 10% above that of the lowest face that was tried, (0001). In rev-vdW-DF2's tests of this slab with Cl, CO and an adatom, a finer k-mesh than the energies' moved an energy of adsorption by up to 0.02 eV (1.0%), a wider cell (where the site was the same) by 0.008 eV (0.4%), and more held layers by 0.09 eV (4.8%), where the percentages are of those energies' mean size.", "method": "Plane-wave PAW DFT in our DFT code. rev-vdW-DF2 made the structures and vibrations, from starts that learned potentials proposed, and r²SCAN+rVV10, optB88-vdW and RPBE are single points on those structures. optB88-vdW is close kin to rev-vdW-DF2, so their agreement shows little, and RPBE has no dispersion, so it binds large fragments too weakly. A star marks what is adsorbed. Each fragment is alone in its cell on a clean face, where a film that grows is crowded and rough. Energies are electronic, with no zero-point energy unless they say so. The slab is Ru56, with its lowest 28 atoms held, in a cell of 0.93 nm² by 25 Å, with a dipole correction. Its k-mesh is 2×2 shifted for structures and 3×3 for energies, which are extrapolated from a Gaussian smearing of 0.2 eV. Each energy had a search for lower electronic states. rev-vdW-DF2's also tested for a magnet, and the other methods have spin only where it found one. Wavenumbers are with the slab held still, so by the reduced mass the stretch of a bond to one of its atoms is too low, by up to about half where that atom is much the lighter. Reactants and products are each at their lowest found, and apart, from runs that aren't among those timed here. Atoms count as bonded within 1.22 times the sum of their covalent radii plus 0.1 Å, and hollows of different stacking aren't told apart.", "search": "The learned potential PET-MAD began 18 scans and 40 guesses with the bonds half made, and refined the lowest, which it also tried at 24 other places. Another learned potential climbed from 32 copies of the lowest tops. DFT tried 3 of the lowest paths, and a lower one may exist. Moves between sites and conformers are taken to be faster than the step. One calculator jumped between all these structures, which is the likely cause of any warning on its trajectory's energy.", "known_errors": ["Against 15 barriers of small molecules on Ru, Rh, Ir and NiAl, derived from measurements (three are those of functionals that match molecular beams, one of them RPBE), the mean absolute error was 0.41 eV (46% of the mean size) in rev-vdW-DF2, 0.50 (55%) in r²SCAN+rVV10, 0.35 (39%) in optB88-vdW and 0.16 (18%) in RPBE. On average rev-vdW-DF2 put the 7 from the gas 0.56 eV (77%) too low, the 5 splittings on the surface 0.29 eV (31%) too low and the 3 recombinations 0.28 eV (22%) too high. In rev-vdW-DF2, 29 differences between them of over 0.2 eV (0.87 on average) were 58% off, and 86% had the right sign. So rev-vdW-DF2 missed our pass mark (0.2 eV and 25%, with differences under 50% off and 85% right in sign). RPBE met it. Trends between faces are barely tested. No measured case had a halogen, a precursor or a large ligand, or was on Mo or a silicide.", "A random 162 steps were searched again on PET-MAD alone, about three times as hard and from another seed. In rev-vdW-DF2 its top was over 0.1 eV lower (about 14% of a typical barrier) in 24, and that much higher in 11. Only 10 of the lower ones were converged saddles that lead to the products, and those were at most 0.5 eV lower.", "As a test of the program alone, VASP made r²SCAN+rVV10 single points on the same structures for 1099 steps of smaller fragments without spin. Its barriers differed from our DFT code's by a mean 0.004 eV (0.6% of their mean size), and by at most 0.03."], "outcome": "The top is a saddle that was converged on DFT's forces, with a negative curvature along its mode. DFT relaxations from its two sides gave the structures before and after it. Those could stop at 0.05 eV/Å, so either may be a shelf and no true minimum.", "top_above_the_reactants_eV": {"rev-vdW-DF2": 0.35, "r²SCAN+rVV10": 0.36, "optB88-vdW": 0.39, "RPBE": 0.38, "range": "0.04 eV, 11% of their mean size (0.04 eV without RPBE)"}, "reaction_energy_eV": {"rev-vdW-DF2": -0.35, "r²SCAN+rVV10": -0.38, "optB88-vdW": -0.3, "RPBE": -0.31, "range": "0.08 eV, 24% of their mean size (0.08 eV without RPBE)", "signs": "agree"}, "rates": {"about": "By transition-state theory, at kT/h over the highest in free energy of the top and the two sides, with no tunnelling, diffusion or count of equivalent paths. Where two fragments meet, a constant is per site, and is to be multiplied by both coverages. The adsorbate's atoms vibrate harmonically on a rigid slab, with imaginary modes and those under 50 cm⁻¹ raised to that, which understates the entropy of what is loosely bound.", "°C": [200, 300, 400], "forward": {"rev-vdW-DF2_zero_point_change_to_the_top_eV": -0.13, "rev-vdW-DF2_prefactor_over_the_top_at_300_°C_per_s": "7.0e+12", "log10_rate_constant_per_s": {"rev-vdW-DF2": [10.4, 10.9, 11.3], "r²SCAN+rVV10": [10.3, 10.8, 11.2], "optB88-vdW": [9.9, 10.5, 10.9], "RPBE": [10.1, 10.6, 11.0], "range": [0.5, 0.4, 0.4], "range_without_RPBE": [0.5, 0.4, 0.4]}}, "backward": {"rev-vdW-DF2_zero_point_change_to_the_top_eV": -0.01, "rev-vdW-DF2_prefactor_over_the_top_at_300_°C_per_s": "1.1e+13", "log10_rate_constant_per_s": {"rev-vdW-DF2": [5.7, 7.0, 7.9], "r²SCAN+rVV10": [5.2, 6.6, 7.6], "optB88-vdW": [5.7, 7.0, 8.0], "RPBE": [5.7, 7.0, 7.9], "range": [0.5, 0.4, 0.4], "range_without_RPBE": [0.5, 0.4, 0.4]}}}, "in_rev-vdW-DF2": {"apart": {"CH3NHCH2*": "C to 2 Ru; H to 1 Ru; N to 1 Ru", "CH3NHCH*": "C to 2 Ru; N to 1 Ru", "H*": "H to 3 Ru"}, "along_the_path": {"before": {"eV_against_the_top_on_the_structures_mesh": -0.27, "parting_C1–H3_Å": 1.16, "bonded": "C to 2 Ru; H to 1 Ru; N to 1 Ru"}, "top": {"eV_against_the_top_on_the_structures_mesh": 0.0, "parting_C1–H3_Å": 1.57, "bonded": "C to 2 Ru; H to 1 Ru; N to 1 Ru"}, "after": {"eV_against_the_top_on_the_structures_mesh": -0.57, "parting_C1–H3_Å": 2.52, "bonded": "C to 2 Ru; H to 2 Ru; N to 1 Ru"}}, "at_the_top": {"bonds_to_the_slab_Å": {"C1–Ru(s)": [2.11, 2.13], "H3–Ru(s)": [1.68], "N4–Ru(s)": [2.15]}, "own_bonds_Å": {"C1–H2": 1.1, "C1–N4": 1.48, "N4–H5": 1.03, "N4–C6": 1.48, "C6–H7": 1.1, "C6–H8": 1.1, "C6–H9": 1.1}, "bader_charge_e": -0.26, "bader_charges_e": {"C1": -0.03, "H2": 0.04, "H3": -0.06, "N4": -0.97, "H5": 0.37, "C6": 0.3, "H7": 0.04, "H8": 0.01, "H9": 0.03}, "work_function_eV": {"clean": 5.2, "with_it": 4.18}, "d_band_centre_of_the_bonded_atoms_when_clean_eV": -1.38, "largest_move_of_a_slab_atom_Å": 0.08, "wavenumbers_cm-1": "913i 91 133 206 221 269 394 419 516 593 841 904 935 1033 1109 1116 1203 1357 1389 1431 1437 1792 2907 2915 3004 3040 3291", "structure_Å": "C1 0.00 0.00 1.58; H2 -0.28 -0.66 2.42; H3 -1.50 0.41 1.42; N4 0.66 1.24 2.05; H5 -0.03 1.91 2.41; C6 1.73 1.03 3.04; H7 2.50 0.37 2.61; H8 1.32 0.55 3.95; H9 2.18 1.99 3.29; Ru(s) -1.09 0.41 -0.21; Ru(s) 1.12 -0.95 0.06; Ru(s) 1.17 1.82 0.04"}}, "run_times": ["a search for a fragment's poses with the learned potential PET-MAD (65 atoms): 364 s on 16 vCPUs (AMD EPYC).", "a search for a step's saddles with the learned potential PET-MAD (65 atoms): 1,611 s on 16 vCPUs (Intel Xeon).", "rev-vdW-DF2 search for a saddle and its ends in our DFT code, with the learned potential PET-MAD choosing the steps (65 atoms): 490 s on 16 vCPUs (AMD EPYC).", "rev-vdW-DF2 relaxation of a slab in our DFT code (56 atoms): 27 s on 16 vCPUs (AMD EPYC).", "rev-vdW-DF2 single point on a slab in our DFT code, with a search for lower electronic states, 3 runs (56 to 65 atoms): 19 to 825 s each on 16 vCPUs (AMD EPYC, Intel Xeon).", "r²SCAN+rVV10 single point on a slab in our DFT code, with a search for lower electronic states, 2 runs (56 to 65 atoms): 107 to 211 s each on 16 vCPUs (AMD EPYC, Intel Xeon).", "optB88-vdW single point on a slab in our DFT code, with a search for lower electronic states, 2 runs (56 to 65 atoms): 68 to 82 s each on 16 vCPUs (Intel Xeon).", "RPBE single point on a slab in our DFT code, with a search for lower electronic states, 2 runs (56 to 65 atoms): 29 to 32 s each on 16 vCPUs (AMD EPYC).", "searches for saddles and their ends with a learned potential, and not DFT (65 atoms): 21 s on one shared H100.", "rev-vdW-DF2 force constants of an adsorbate by finite differences in our DFT code, 2 runs (65 atoms): 608 to 873 s each on 16 vCPUs (Intel Xeon)."]}